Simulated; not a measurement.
{"formula": "Na3AgCl4", "space_group": "I4/mmm", "property": "elastic stiffness", "method": {"name": "r²SCAN, from the stresses under strains of about 1% with the atoms relaxed, at 0 K", "program": "dft", "known_error": "In our tests of r²SCAN on semiconductors and insulators without moments, the bulk modulus was typically 6% from the measured one (167 crystals), and the shear modulus 4%, mostly too high (57)."}, "notes": ["The constants are the independent ones, in Voigt's notation, with x along a and y in the plane of a and b.", "The first three moduli are a polycrystal's, as Hill's means of Reuss's and Voigt's bounds, and they give the sound speeds and the Debye temperature. The hydrostatic bulk modulus is a single crystal's, in the limit of zero pressure. The minimum conductivity is Cahill's estimate of what vibrations alone would carry in the same solid fully disordered, at high temperature, and isn't the crystal's.", "An elastically stable crystal can still have unstable vibrations.", "The remaining notes are on the crystal's structure and ground state.", "r²SCAN puts Cu's and Ag's filled d levels too high, so such a compound's gap is typically 1 to 2 eV too narrow, and can close."], "structure": {"cell": {"a": 5.588, "c": 11.186}, "sites": [["Na", "2a", 0, 0, 0], ["Na", "4d", 0, 0.5, 0.25], ["Ag", "2b", 0, 0, 0.5], ["Cl", "4c", 0, 0.5, 0], ["Cl", "4e", 0, 0, 0.2509]], "relaxed_in": "r²SCAN", "starting_structure": "a calculated one from the Alexandria database"}, "values": {"bulk_modulus_GPa": 32.0, "shear_modulus_GPa": 15.3, "young_modulus_GPa": 39.5, "poisson_ratio": 0.29, "elastically_stable": true, "elastic_constants_GPa": {"C11": 60.5, "C12": 16.4, "C13": 18.3, "C33": 61.6, "C44": 12.0, "C66": 12.1}, "density_g_per_cm3": 3.03, "hydrostatic_bulk_modulus_GPa": 32.0, "bulk_modulus_bounds_GPa": [32.0, 32.0], "shear_modulus_bounds_GPa": [14.7, 15.9], "universal_anisotropy_index": 0.41, "bulk_over_shear_modulus": 2.1, "young_moduli_along_x_y_z_GPa": [52.9, 52.9, 52.9], "linear_compressibilities_along_x_y_z_per_TPa": [10.6, 10.6, 9.91], "longitudinal_sound_speed_km_per_s": 4.16, "transverse_sound_speed_km_per_s": 2.24, "mean_sound_speed_km_per_s": 2.5, "debye_temperature_K": 267, "minimum_lattice_thermal_conductivity_W_per_m_K": 0.62}, "ground_state": {"method": "r²SCAN", "program": "dft", "energy_above_hull_meV_per_atom": 1, "magnetic_order": "none"}, "run_times": {"this_property": ["r²SCAN relaxation in a fixed cell for the elastic constants, 2 runs (8 atoms, 147 k-points, 3 steps): 9 to 10 s each on 16 vCPUs (Intel Xeon).", "r²SCAN relaxation in a fixed cell for the elastic constants, 2 runs (8 atoms, 147 k-points): 14 s (2 steps) and 16 s (3 steps) on 4 vCPUs (Intel Xeon).", "Together these used 7.1 vCPU-minutes."]}}